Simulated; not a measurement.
{"formula": "Nb2Pd8Ga", "space_group": "Immm", "property": "optical response and colour of a metal", "method": {"name": "r²SCAN", "program": "dft", "known_error": "In our tests on 21 metals, its reflectance near 633 nm missed the measured one by 4 percentage points in the median, but by 19 to 28 in copper, TiN and AuAl₂, and in an earlier test by 38 in VN."}, "notes": ["The spectrum is that of independent particles, without local fields or spin–orbit coupling. The free electrons' damping isn't calculated, but taken as 0.1 eV. The transitions between bands are smeared by 0.1 eV, and their lifetimes, which would smooth peaks and dips, are left out.", "A reflectance is a flat surface's at normal incidence, and the colour is that of its mirror reflection in daylight. They and ε are means over polarisations. The film is free-standing and has that mean ε, and the sunlight is AM1.5G. The sphere is far smaller than the wavelength, and a value for a range is a mean over photon energy.", "The lowest plasmon is taken as the first energy at which ε₁ rises through zero with an ε₂ under 2, or under 5 if that zero is sharp."], "values": {"unscreened_plasma_energy_of_free_electrons_eV": 3.02, "least_unscreened_plasma_energy_over_polarisations_eV": 1.7, "polarisation_of_plasmon_and_onset": "along b", "lowest_plasmon_eV": null, "interband_onset_eV": null, "reflectance_percent": {"450 nm": 62, "550 nm": 58, "633 nm": 60, "650 nm": 60}, "permittivity_at_633_nm": {"ε1": 7.1, "ε2": 34}, "interband_ε2": {"0.5 eV": 35, "0.75 eV": 32, "1 eV": 31, "1.25 eV": 32, "1.5 eV": 29, "2 eV": 33, "3 eV": 23, "5 eV": 7.5}, "colour_CIELAB": {"L*": 81, "a*": 1, "b*": -2, "C*": 3}, "sunlight_absorbed_by_an_opaque_piece_percent": 42, "daylight_through_a_10_nm_film_percent": 13, "width_of_hyperbolic_range_eV": 0.0, "absorption_of_a_small_sphere_in_water_um2_per_um3": {"400 to 700 nm": 8.7, "700 to 1350 nm": 3.1}, "mean_interband_ε2_from_800_to_2500_nm": 31}, "structure": {"cell": {"a": 4.528, "b": 5.677, "c": 13.367}, "sites": [["Nb", "4i", 0, 0, 0.1895], ["Pd", "4g", 0, 0.2425, 0], ["Pd", "4j", 0.5, 0, 0.3171], ["Pd", "8l", 0, 0.2641, 0.3612], ["Ga", "2c", 0.5, 0.5, 0]], "relaxed_in": "r²SCAN", "starting_structure": "a calculated one from the Alexandria database"}, "ground_state": {"method": "r²SCAN", "program": "dft", "energy_above_hull_meV_per_atom": 85, "magnetic_order": "none"}, "notes_on_the_results": {"notes": ["The free electrons' plasma energy is 3.02 eV (3.2 along a, 3.7 along b and 1.7 along c). The plasmon is given for light polarised along b, where the crystal conducts best. That polarisation's ε₁ first rises through zero at 0.54 eV, but with an ε₂ of 37 that is too damped to count as a plasmon. That polarisation has no plasmon up to 24 eV.", "Up to 8 eV, the mean ε₂ of the transitions between bands has a local peak of 37 at 1.8 eV. For light polarised along b, the ε₂ of the transitions between bands is already over 1 at 0.3 eV, the lowest energy that is looked at, so no onset is given.", "At 633 nm, depending on the polarisation, it reflects 59% along a, 62% along b and 57% along c, a contrast of 5 points.", "The absorption of a small sphere of it in water has no strong, clear peak between 0.5 and 5 eV, but rises to 69 μm² per μm³ by 5 eV. The sphere's plasmon needs ε₁ near −3.5 and a small ε₂.", "From 2.27 eV to 2.70 eV, ε₁ is negative for one polarisation and positive for another, and that is the widest of several such stretches. But to count as hyperbolic it has to be larger in size than ε₂ in both, and no such range is 0.05 eV wide. Within that stretch it comes nearest at 2.59 eV, where ε is 3.6 + 31i along a, −3.3 + 29i along b and 1.3 + 33i along c."]}, "run_times": {"this_property": ["r²SCAN single point with independent-particle optics (11 atoms, 432 k-points, 197 bands, k·p interpolation between the k-points): 5.1 min on 4 vCPUs (Intel Xeon)."]}}